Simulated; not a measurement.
{"fragment": "H", "formula": "H", "covered_by": "H*, 20 in the cell, or 14.8 a nm²", "face": "Ru(10-15)", "about": "Part of a network of reactions for the thermal atomic layer deposition of Ru on itself. The slab was cut from the crystal at rev-vdW-DF2's lattice (a = 2.711, c = 4.276 Å), and is 7.2 Å thick, with its lowest 50% of atoms held. It has narrow (0001) terraces, between steps of both close-packed sorts. In rev-vdW-DF2's tests of this slab with Cl, CO and an adatom, a finer k-mesh than the energies' moved an energy of adsorption by up to 0.01 eV (0.6%), a wider cell (where the site was the same) by 0.01 eV (0.6%), and more held layers by 0.13 eV (7.0%), where the percentages are of those energies' mean size.", "method": "Plane-wave PAW DFT in our DFT code. rev-vdW-DF2 made the structures and vibrations, from starts that learned potentials proposed, and r²SCAN+rVV10, optB88-vdW and RPBE are single points on those structures. optB88-vdW is close kin to rev-vdW-DF2, so their agreement shows little. RPBE has no dispersion, so it binds large fragments too weakly, to the slab and to each other. A star marks what is adsorbed. Energies are electronic, with no zero-point energy unless they say so. PET-MAD ran with D3 dispersion. The slab is Ru80, with its lowest 40 atoms held, in a cell of 1.35 nm² by 22.5 Å, with a dipole correction. Its k-mesh is 2×2 shifted for structures and 3×3 for energies, which are extrapolated from a Gaussian smearing of 0.2 eV. Each energy had a search for lower electronic states. rev-vdW-DF2's also tested for a magnet, and the other methods have spin only where it found one. In a bond or a structure the slab's atoms are marked (s) and the layer's (l), and z is from the slab's highest atom under the layer alone. Atoms count as bonded within 1.22 times the sum of their covalent radii plus 0.1 Å, and hollows of different stacking aren't told apart. Wavenumbers are with the slab held still, so by the reduced mass the stretch of a bond to one of its atoms is too low, by up to about half where that atom is much the lighter. The layer is held still too, so the stretch of a heavy atom's bond to one of its light atoms can be several times too low. The layer's copies are spectators, and whatever the equation names is added to them. Every structure has that same count, which stay whole on the slab but are arranged anew, and its energy is taken against the layer alone, as its own search arranged it, which needn't be the lowest way. What is added can squeeze the spectators into the rest of a small cell, which can cost more than on a wide face at this coverage. Only a metal atom that is added, bare or in a complex, may bond to spectators, and not if one of its ligands is their like. Any other bond to one counts as another species, and so as another step. Whether such a layer would form, or last at a process's temperature, isn't tested here.", "the_layer_alone_in_rev-vdW-DF2": {"copies_by_their_bonds": {"H to 2 Ru": 12, "H to 3 Ru": 8}}, "known_errors": ["Against 9 binding energies of H, O and small molecules on Ru, Rh and Ir, derived from measurements, the mean absolute error was 0.33 eV (29% of the mean size) in rev-vdW-DF2, 0.49 (43%) in r²SCAN+rVV10, 0.33 (29%) in optB88-vdW and 0.29 (25%) in RPBE. In rev-vdW-DF2, all of them were too strong. RPBE's error is mostly that of NH₃ and two alkanes, which it binds too weakly or not at all. In rev-vdW-DF2, 7 differences between them of over 0.2 eV (0.61 on average) were 25% off, and 100% had the right sign. So rev-vdW-DF2 missed our pass mark (0.2 eV and 25%, with differences under 50% off and 85% right in sign). Trends between faces are barely tested. No measured case had a halogen, a precursor or a large ligand, or was on Mo or a compound.", "That check is of clean faces. Among spectators only two values were checked, water's binding among O on Ru and CO's barrier to burning among O on Rh (with 0.44 of a layer, against the measured 0.5), and the mean absolute error was 0.18 eV (20% of the mean size) in rev-vdW-DF2, 0.33 (37%) in r²SCAN+rVV10, 0.18 (21%) in optB88-vdW and 0.27 (30%) in RPBE. These are too few for a pass.", "A lower arrangement may exist. A fragment that is no step's reactant has seldom had such a start.", "Of 161 random states and tops on covered faces, a search twice as long from another seed found one lower by over 0.1 eV for 29 (18%), by 1.12 eV at most, and only a higher one for 25. It found one for 1 of the 2 that had none.", "In 14 random cases with no spin in the narrower cells, VASP's r²SCAN+rVV10 gave the saddles' heights over their two ends within 0.008 eV of this program's on average (1.0% of their mean size), and 0.04 eV at worst."], "search": "The learned potential PET-MAD relaxed 64 starts, and then 32 changes to the lowest. Another learned potential relaxed the lowest again. DFT relaxed 5 of the proposed structures.", "reaction": "0.5 H2(g) → H*", "its_energy_eV": {"covered": {"rev-vdW-DF2": -0.38, "r²SCAN+rVV10": -0.48, "optB88-vdW": -0.31, "RPBE": -0.21, "range": "0.27 eV, 78% of their mean size (0.17 eV without RPBE)", "signs": "agree"}, "clean": {"rev-vdW-DF2": -0.64, "r²SCAN+rVV10": -0.76, "optB88-vdW": -0.61, "RPBE": -0.53}}, "rise_from_the_clean_face_eV": {"rev-vdW-DF2": 0.26, "r²SCAN+rVV10": 0.27, "optB88-vdW": 0.3, "RPBE": 0.32, "range": "0.06 eV, 21% of their mean size (0.04 eV without RPBE)", "signs": "agree"}, "in_rev-vdW-DF2": {"bonded": "H to 2 Ru", "bonded_on_the_clean_face": "H to 2 Ru", "bonds_to_the_slab_Å": {"H1–Ru(s)": [1.79, 1.8]}, "bader_charge_e": -0.21, "work_function_eV": {"the_layer_alone": 5.52, "with_it": 5.51}, "wavenumbers_cm-1": "457 995 1304", "to_the_nearest_spectators_Å": ["H1–H(l) 2.46", "H1–H(l) 2.59", "H1–H(l) 2.65"], "structure_Å": "H1 0.00 0.00 1.15; Ru(s) 0.46 -1.32 0.03; Ru(s) 0.16 1.38 0.00; H(l) -1.36 -1.52 -0.22; H(l) 2.24 -1.13 0.51; H(l) 2.03 1.58 0.49"}, "run_times": ["a search for a fragment's layers with the learned potential PET-MAD (112 atoms): 1,544 s on 16 vCPUs (AMD EPYC).", "anneals by molecular dynamics, and relaxations with a learned potential, and not DFT (100 atoms): 58 s on one shared H100.", "relaxations with a learned potential, and not DFT, 2 runs (100 to 101 atoms): 1 s each on one shared H100.", "rev-vdW-DF2 relaxation of a slab in our DFT code, 9 runs (100 to 101 atoms): 67 to 143 s each on 16 vCPUs (AMD EPYC, Intel Xeon).", "rev-vdW-DF2 single point on a slab in our DFT code, with a search for lower electronic states, 4 runs (100 to 101 atoms): 74 to 794 s each on 16 vCPUs (AMD EPYC, Intel Xeon).", "a search for a fragment's poses with the learned potential PET-MAD (81 atoms): 66 s on 16 vCPUs (AMD EPYC).", "a search for a fragment's poses among spectators with the learned potential PET-MAD (101 atoms): 165 s on 16 vCPUs (AMD EPYC).", "r²SCAN+rVV10 single point on a slab in our DFT code, with a search for lower electronic states, 2 runs (100 to 101 atoms): 155 to 202 s each on 16 vCPUs (AMD EPYC).", "optB88-vdW single point on a slab in our DFT code, with a search for lower electronic states, 2 runs (100 to 101 atoms): 52 to 64 s each on 16 vCPUs (AMD EPYC).", "RPBE single point on a slab in our DFT code, with a search for lower electronic states, 2 runs (100 to 101 atoms): 59 to 63 s each on 16 vCPUs (AMD EPYC).", "rev-vdW-DF2 force constants of an adsorbate by finite differences in our DFT code (101 atoms): 106 s on 16 vCPUs (AMD EPYC)."]}